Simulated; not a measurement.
{"molecule": "HfCp2(NH2)2", "what": "How diamidobis(cyclopentadienyl)hafnium ionises, takes up an electron and breaks into ions, in the gas", "formula": "C10H14HfN2", "ligands": {"Cp": "cyclopentadienyl", "NH2": "amido"}, "about": "Each species is calculated as one molecule in vacuum, in its lowest form found. Molecules are chosen to fill series, and some have never been made.", "series": ["The ions of Hf(NH2)2X2, in the gas", "The ions of HfCp2X2, in the gas", "The ions of HfCpₙ(NH2)2, in the gas", "The ions of HfCp₄₋ₙ(NH2)ₙ, in the gas", "The ions of HfCp2(NH2)ₙ, in the gas", "Ions by the loss of X from Hf(NH2)2X2, in the gas", "Ions by the loss of Cp from HfCp2X2, in the gas", "Ions by the loss of Cp from HfCp2(NH2)ₙ, in the gas", "Ions by the loss of NH2 from Hf(NH2)2X2, in the gas", "Ions by the loss of X from HfCp2X2, in the gas", "Ions by the loss of NH2 from HfCpₙ(NH2)2, in the gas", "Ions by the loss of NH2 from HfCp₄₋ₙ(NH2)ₙ, in the gas"], "method": {"program": "PySCF 2.15.1, with density fitting. Our own code converges most of its orbitals, by direct minimisation, moves the atoms, and does some of its sums in a faster order.", "structures": "Relaxed in ωB97X-D3(BJ) and def2-TZVP (def2-SVP on C and H past 12 atoms), with core potentials beyond Kr, and with diffuse s and p functions for an anion. Differences of its forces gave the harmonic vibrations. Hirshfeld's charges and spins rest on spherical, spin-restricted Hartree–Fock atoms in their ground configurations, with fractional fillings.", "search": "A neutral's shapes, conformers and spins were searched with the learned potential OrbMol-v2, and then with DFT. Each ion was relaxed in its likely spins, first in def2-SVP, from the neutral's structure, from forms that the potential proposed and, with up to 8 atoms, from stretched and bent ones. It's the lowest form that any start reached, even if its bonds changed. Other isomers weren't searched for, and may lie lower.", "energies": "Differences of single points on those structures, with all electrons and scalar relativity (X2C), in x2c-TZVPPall with diffuse s, p and d functions (on H, x2c-TZVPall with a diffuse s). Each electronic state is the lowest found in ωB97X-D3(BJ), and the other methods start from it. Open shells are unrestricted, and so is a singlet where that was found to lower it. The main method is ωB97M-V, whose VV10 term is added after convergence, and B2GP-PLYP is a double hybrid. Each species has the spin that is lowest in ωB97M-V, unless all three other functionals put another lower. PBE0, and r²SCAN more so, tend to spread a hole or an extra electron too widely, which makes such ions too stable. An anion counts only if it holds its electron, in ωB97M-V and at its own structure, since the energy of one that doesn't depends on the basis.", "shared_terms": "Every method's value includes the same spin–orbit shift, from two-component X2C with Boettger's screening, in a split-valence basis, with 30% exact and 70% non-collinear Slater exchange, whose spin part is scaled where a transition metal's spin would otherwise change. In tests that scaling itself lowered a state by up to 0.14 eV (2% of an ionisation energy), and which states had it isn't recorded. The shift can also miss much of a degenerate level's lowering, which matters most in small radicals of heavy metals. Adiabatic values and thresholds are for 0 K, with the same unscaled zero-point energies. Vertical ones have none. An affinity is positive where the anion lies below the neutral.", "neutrals_whose_search_was_refined_in_PBE0-D3(BJ)_in_dft": ["HfCp2(NH2)2", "HfCp(NH2)2", "Cp", "HfCp2(NH2)", "NH2"]}, "checks_against_measurements": ["On 24 measured vertical ionisation energies of transition metals' compounds (d⁰ and d¹⁰ halides and oxides, metallocenes and two carbonyls), ωB97M-V is off by a mean of 0.22 eV (2.3%), which passes the limit of 5% that was set beforehand, as do its trends. It had no case like this one, so this counts as unchecked.", "On 23 measured adiabatic ionisation energies of transition metals' compounds (small oxides, carbonyls, Cp compounds and three monofluorides), ωB97M-V is off by a mean of 0.22 eV (2.9%), which passes the limit of 5% that was set beforehand, as do its trends. It had no case like this one, so this counts as unchecked.", "On 36 measured adiabatic electron affinities of transition metals' compounds (mostly oxides and carbonyls, with only two halides), ωB97M-V is off by a mean of 0.20 eV (9.8%), which passes the limit of 12% that was set beforehand, as do its trends. It had no case like this one, so this counts as unchecked.", "On 14 measured vertical detachment energies (two thirds of them of metal halides' closed-shell anions), ωB97M-V is off by a mean of 0.13 eV (2.7%), but that is too few to judge. It gave no value for 1 more. Its mean signed error is -2.0%, and its largest is 0.22 eV. Its differences between related molecules are 17% off, and 5 of the 5 that are clearly not zero have the right sign. The other methods' mean errors are PBE0-D3(BJ) 11.1% on 14, r²SCAN-D4 15.0% on 14, B2GP-PLYP-D3(BJ) 5.4% on 14, CCSD(T) 1.2% on 14.", "On 16 measured thresholds of dissociative ionisation (of halomethanes, three hydrides and three carbonyls), ωB97M-V is off by a mean of 0.25 eV (2.1%), which passes the limit of 3% that was set beforehand, as do its trends. It had no case like this one, so this counts as unchecked.", "Vertical affinities and the other thresholds have no check of their own."], "check_of_the_search": "120 of these molecules, of up to 25 atoms, were drawn at random and calculated again from other starts, with twice the search. Of 63 main-group ones, 59 kept their ionisation energies and adiabatic affinity within 0.05 eV (about 0.5% of an ionisation energy), and in 1 a value changed by over 0.2 eV or only one search found the ion. Of 57 with a transition metal, 54 kept their ionisation energies and adiabatic affinity within 0.05 eV (about 0.5% of an ionisation energy), and in none a value changed by over 0.2 eV or only one search found the ion.", "check_in_a_second_code": "Psi4 1.11 repeated ωB97M-V's single points for 56 small molecules drawn at random, from its own first guess and with no search for the electronic state. Of 99 adiabatic ionisation energies and affinities, 88 agree within 0.02 eV (about 0.2% of an ionisation energy, or 1% of an affinity), and 9 differ by over 0.1 eV. In 8 of those Psi4's total energies are the higher, as they would be if it stopped in a higher state. The median difference is 0.3 meV. ", "doubts": ["Some of these results are doubtful; see the notes after them."], "ionisation": {"vertical_ionisation_energy": {"eV": {"ωB97M-V": 7.59, "PBE0-D3(BJ)": 7.19, "r²SCAN-D4": 7.02, "B2GP-PLYP-D3(BJ)": 7.43}, "agreement": "They agree on its sign, and span 0.57 eV (8% of ωB97M-V's).", "of_which_eV": {"spin–orbit": 0.0}}, "adiabatic_ionisation_energy": {"eV": {"ωB97M-V": 7.27, "PBE0-D3(BJ)": 6.99, "r²SCAN-D4": 6.93, "B2GP-PLYP-D3(BJ)": 7.18}, "agreement": "They agree on its sign, and span 0.34 eV (5% of ωB97M-V's).", "of_which_eV": {"zero-point": 0.03, "spin–orbit": 0.01}}, "the_ion's_relaxation_from_the_neutral's_structure_in_ωB97M-V_eV": -0.36, "the_orbital_that_is_emptied_in_ωB97M-V": {"percent_on": {"N 2p": 80, "C 2p": 18}, "rms_radius_Å": 2.3, "without_that_electron_it_is_a": "doublet"}}, "attachment": {"adiabatic_electron_affinity": {"eV": {"ωB97M-V": -0.69, "PBE0-D3(BJ)": -0.62, "r²SCAN-D4": -0.57, "B2GP-PLYP-D3(BJ)": -0.7}, "agreement": "They agree on its sign, and span 0.13 eV (19% of ωB97M-V's).", "of_which_eV": {"zero-point": 0.15, "spin–orbit": -0.01}}, "anion's_vertical_detachment_energy": {"eV": {"ωB97M-V": 0.09, "PBE0-D3(BJ)": 0.16, "r²SCAN-D4": 0.22, "B2GP-PLYP-D3(BJ)": 0.08}, "agreement": "They agree on its sign, and span 0.14 eV (156% of ωB97M-V's).", "of_which_eV": {"spin–orbit": 0.0}}, "the_extra_electron's_orbital_in_the_relaxed_anion_in_ωB97M-V": {"percent_on": {"Hf 5d": 56, "C 2p": 27, "H 1s": 5, "beyond the free atoms' filled and partly filled shells": 7}, "rms_radius_Å": 2.1, "without_that_electron_it_is_a": "singlet"}, "notes": ["At the neutral's structure, HfCp2(NH2)2⁻ isn't bound in these calculations, so no vertical affinity is given.", "In ωB97M-V the anion lies above the neutral and a free electron, so it's at best metastable."]}, "breaking": {"a_threshold_is": "The least energy that an electron has to bring, for two parts at rest in their lowest forms. An ion can appear later than that, since no barrier or rate of breaking is calculated, and attachment happens only at the molecule's resonances, which aren't calculated either. A negative threshold means that the step gives out energy. To break a bond into neutrals or an ion pair, an electron usually has to excite the molecule first, which can take several eV more than the energy given. Only the breaks that are listed were calculated, and another, such as one within a ligand or the loss of H2 or HX, may need less.", "breaks": [{"parts": [{"species": "HfCp(NH2)2", "name": "diamido(cyclopentadienyl)hafnium", "spins": {"HfCp(NH2)2": "doublet", "HfCp(NH2)2⁺": "singlet"}, "in_ωB97M-V_eV": {"adiabatic ionisation energy": 5.47}, "notes": ["The lowest form found of HfCp(NH2)2⁻ doesn't hold its electron in ωB97M-V."]}, {"species": "Cp", "name": "cyclopentadienyl radical", "spins": {"Cp": "doublet", "Cp⁺": "triplet", "Cp⁻": "singlet"}, "in_ωB97M-V_eV": {"adiabatic ionisation energy": 8.32, "adiabatic electron affinity": 1.78}}], "thresholds": [{"bond dissociation energy at 0 K": "HfCp2(NH2)2 → HfCp(NH2)2 + Cp", "eV": {"ωB97M-V": 4.03, "PBE0-D3(BJ)": 3.84, "r²SCAN-D4": 3.74, "B2GP-PLYP-D3(BJ)": 4.14}, "agreement": "They agree on its sign, and span 0.40 eV (10% of ωB97M-V's).", "of_which_eV": {"zero-point": -0.26, "spin–orbit": 0.02}}, {"dissociative ionisation": "e⁻ + HfCp2(NH2)2 → HfCp(NH2)2⁺ + Cp + 2 e⁻", "eV": {"ωB97M-V": 9.51, "PBE0-D3(BJ)": 9.35, "r²SCAN-D4": 9.34, "B2GP-PLYP-D3(BJ)": 9.64}, "agreement": "They agree on its sign, and span 0.30 eV (3% of ωB97M-V's).", "of_which_eV": {"zero-point": -0.2, "spin–orbit": 0.01}, "dissociation_energy_of_HfCp2(NH2)2⁺_into_these_in_ωB97M-V_eV": 2.24}, {"dissociative ionisation": "e⁻ + HfCp2(NH2)2 → HfCp(NH2)2 + Cp⁺ + 2 e⁻", "eV": {"ωB97M-V": 12.35, "PBE0-D3(BJ)": 12.08, "r²SCAN-D4": 11.94, "B2GP-PLYP-D3(BJ)": 12.33}, "agreement": "They agree on its sign, and span 0.41 eV (3% of ωB97M-V's).", "of_which_eV": {"zero-point": -0.18, "spin–orbit": 0.02}, "dissociation_energy_of_HfCp2(NH2)2⁺_into_these_in_ωB97M-V_eV": 5.09}, {"dissociative attachment": "e⁻ + HfCp2(NH2)2 → HfCp(NH2)2 + Cp⁻", "eV": {"ωB97M-V": 2.25, "PBE0-D3(BJ)": 2.11, "r²SCAN-D4": 2.05, "B2GP-PLYP-D3(BJ)": 2.31}, "agreement": "They agree on its sign, and span 0.26 eV (12% of ωB97M-V's).", "of_which_eV": {"zero-point": -0.26, "spin–orbit": 0.02}, "dissociation_energy_of_HfCp2(NH2)2⁻_into_these_in_ωB97M-V_eV": 1.56}, {"ion pair": "e⁻ + HfCp2(NH2)2 → HfCp(NH2)2⁺ + Cp⁻ + e⁻", "eV": {"ωB97M-V": 7.72, "PBE0-D3(BJ)": 7.62, "r²SCAN-D4": 7.65, "B2GP-PLYP-D3(BJ)": 7.81}, "agreement": "They agree on its sign, and span 0.19 eV (2% of ωB97M-V's).", "of_which_eV": {"zero-point": -0.2, "spin–orbit": 0.01}}]}, {"parts": [{"species": "HfCp2(NH2)", "name": "amidobis(cyclopentadienyl)hafnium", "spins": {"HfCp2(NH2)": "doublet", "HfCp2(NH2)⁺": "singlet"}, "in_ωB97M-V_eV": {"adiabatic ionisation energy": 5.27}, "notes": ["The lowest form found of HfCp2(NH2)⁻ doesn't hold its electron in ωB97M-V."]}, {"species": "NH2", "name": "amino radical", "spins": {"NH2": "doublet", "NH2⁺": "triplet", "NH2⁻": "singlet"}, "in_ωB97M-V_eV": {"adiabatic ionisation energy": 11.11, "adiabatic electron affinity": 0.67}}], "thresholds": [{"bond dissociation energy at 0 K": "HfCp2(NH2)2 → HfCp2(NH2) + NH2", "eV": {"ωB97M-V": 3.75, "PBE0-D3(BJ)": 3.57, "r²SCAN-D4": 3.53, "B2GP-PLYP-D3(BJ)": 3.75}, "agreement": "They agree on its sign, and span 0.22 eV (6% of ωB97M-V's).", "of_which_eV": {"zero-point": -0.19, "spin–orbit": 0.01}}, {"dissociative ionisation": "e⁻ + HfCp2(NH2)2 → HfCp2(NH2)⁺ + NH2 + 2 e⁻", "eV": {"ωB97M-V": 9.02, "PBE0-D3(BJ)": 8.87, "r²SCAN-D4": 8.93, "B2GP-PLYP-D3(BJ)": 9.01}, "agreement": "They agree on its sign, and span 0.15 eV (2% of ωB97M-V's).", "of_which_eV": {"zero-point": -0.13, "spin–orbit": 0.0}, "dissociation_energy_of_HfCp2(NH2)2⁺_into_these_in_ωB97M-V_eV": 1.76}, {"dissociative ionisation": "e⁻ + HfCp2(NH2)2 → HfCp2(NH2) + NH2⁺ + 2 e⁻", "eV": {"ωB97M-V": 14.86, "PBE0-D3(BJ)": 14.66, "r²SCAN-D4": 14.61, "B2GP-PLYP-D3(BJ)": 14.84}, "agreement": "They agree on its sign, and span 0.25 eV (2% of ωB97M-V's).", "of_which_eV": {"zero-point": -0.25, "spin–orbit": 0.01}, "dissociation_energy_of_HfCp2(NH2)2⁺_into_these_in_ωB97M-V_eV": 7.6}, {"dissociative attachment": "e⁻ + HfCp2(NH2)2 → HfCp2(NH2) + NH2⁻", "eV": {"ωB97M-V": 3.08, "PBE0-D3(BJ)": 3.03, "r²SCAN-D4": 2.99, "B2GP-PLYP-D3(BJ)": 3.11}, "agreement": "They agree on its sign, and span 0.12 eV (4% of ωB97M-V's).", "of_which_eV": {"zero-point": -0.2, "spin–orbit": 0.01}, "dissociation_energy_of_HfCp2(NH2)2⁻_into_these_in_ωB97M-V_eV": 2.39}, {"ion pair": "e⁻ + HfCp2(NH2)2 → HfCp2(NH2)⁺ + NH2⁻ + e⁻", "eV": {"ωB97M-V": 8.35, "PBE0-D3(BJ)": 8.33, "r²SCAN-D4": 8.39, "B2GP-PLYP-D3(BJ)": 8.37}, "agreement": "They agree on its sign, and span 0.06 eV (1% of ωB97M-V's).", "of_which_eV": {"zero-point": -0.14, "spin–orbit": 0.0}}]}], "notes": ["In ωB97M-V the lowest dissociative ionisation here is e⁻ + HfCp2(NH2)2 → HfCp2(NH2)⁺ + NH2 + 2 e⁻, at 9.02 eV. It's the lowest in the other methods too.", "In ωB97M-V the lowest dissociative attachment here is e⁻ + HfCp2(NH2)2 → HfCp(NH2)2 + Cp⁻, at 2.25 eV. It's the lowest in the other methods too."]}, "structures": [{"species": "HfCp2(NH2)2", "spin": "singlet", "in_ωB97X-D3(BJ)": {"parts": [{"part": "Hf", "count": 1, "Hirshfeld_charge_e": 0.55}, {"part": "Cp", "count": 2, "distances_Å": {"Hf–C": [2.514, 2.519, 2.531, 2.532, 2.54]}, "Hirshfeld_charge_e": -0.04}, {"part": "NH2", "count": 2, "distances_Å": {"Hf–N": 2.08}, "Hirshfeld_charge_e": -0.24}], "angles_degrees": {"Cp–Hf–Cp": [131], "Cp–Hf–N": [104, 105], "N–Hf–N": [105]}, "zero_point_energy_eV": 6.014, "atoms_Å": "Hf 0.000 0.000 0.000; C -2.102 -1.299 0.461; C -1.543 -0.983 1.732; C -1.616 0.416 1.904; C -2.216 0.972 0.742; C -2.535 -0.092 -0.134; H -2.197 -2.294 0.026; H -1.130 -1.695 2.445; H -1.240 0.973 2.761; H -2.401 2.031 0.558; H -2.991 -0.002 -1.118; C 1.611 -1.567 1.126; C 2.418 -0.583 0.512; C 2.265 -0.696 -0.890; C 1.385 -1.783 -1.147; C 0.980 -2.319 0.095; H 1.506 -1.727 2.199; H 3.016 0.161 1.037; H 2.741 -0.064 -1.639; H 1.048 -2.118 -2.126; H 0.300 -3.159 0.238; N 0.744 1.774 0.791; H 0.171 2.534 1.127; H 1.676 2.128 0.633; N -0.369 0.412 -2.005; H -1.149 0.958 -2.343; H 0.325 0.367 -2.736"}}, {"species": "HfCp2(NH2)2⁺", "spin": "doublet", "⟨S²⟩_in_ωB97M-V": 0.78, "starts_relaxed": {"by the learned potential": 36, "by DFT": 3}, "in_ωB97X-D3(BJ)": {"parts": [{"part": "Hf", "count": 1, "Hirshfeld_charge_e": 0.59, "Hirshfeld_spin": -0.04}, {"part": "Cp", "count": 2, "distances_Å": {"Hf–C": [2.474, 2.474, 2.486, 2.487, 2.49]}, "Hirshfeld_charge_e": 0.14, "Hirshfeld_spin": 0.01}, {"part": "NH2", "count": 2, "distances_Å": {"Hf–N": 2.129}, "Hirshfeld_charge_e": 0.06, "Hirshfeld_spin": 0.52}], "angles_degrees": {"Cp–Hf–Cp": [135], "Cp–Hf–N": [107, 108], "N–Hf–N": [76]}, "zero_point_energy_eV": 6.042, "atoms_Å": "Hf 0.000 0.000 0.000; C -2.036 -1.264 0.617; C -1.484 -0.759 1.828; C -1.586 0.654 1.799; C -2.193 1.026 0.570; C -2.481 -0.160 -0.154; H -2.135 -2.315 0.345; H -1.084 -1.356 2.647; H -1.261 1.333 2.588; H -2.429 2.043 0.253; H -2.962 -0.219 -1.130; C 1.540 -1.654 1.007; C 2.354 -0.580 0.568; C 2.280 -0.521 -0.847; C 1.432 -1.573 -1.286; C 0.971 -2.271 -0.142; H 1.406 -1.975 2.040; H 2.937 0.080 1.211; H 2.811 0.184 -1.488; H 1.185 -1.812 -2.321; H 0.322 -3.146 -0.144; N 0.742 1.976 0.278; H 0.170 2.791 0.477; H 1.672 2.293 0.022; N -0.248 0.932 -1.898; H -1.024 1.533 -2.158; H 0.479 1.027 -2.601"}}, {"species": "HfCp2(NH2)2⁻", "spin": "doublet", "⟨S²⟩_in_ωB97M-V": 0.75, "starts_relaxed": {"by the learned potential": 36, "by DFT": 3}, "in_ωB97X-D3(BJ)": {"parts": [{"part": "Hf", "count": 1, "Hirshfeld_charge_e": 0.48, "Hirshfeld_spin": 0.51}, {"part": "Cp", "count": 2, "distances_Å": {"Hf–C": [2.488, 2.497, 2.549, 2.556, 2.589]}, "Hirshfeld_charge_e": -0.41, "Hirshfeld_spin": 0.2}, {"part": "NH2", "count": 2, "distances_Å": {"Hf–N": 2.165}, "Hirshfeld_charge_e": -0.33, "Hirshfeld_spin": 0.04}], "angles_degrees": {"Cp–Hf–Cp": [130], "Cp–Hf–N": [108, 109], "N–Hf–N": [81]}, "zero_point_energy_eV": 5.86, "atoms_Å": "Hf 0.000 0.000 0.000; C -2.215 -1.262 0.034; C -1.647 -1.311 1.343; C -1.631 0.012 1.879; C -2.229 0.867 0.902; C -2.578 0.089 -0.216; H -2.368 -2.107 -0.639; H -1.323 -2.207 1.868; H -1.302 0.306 2.876; H -2.291 1.952 0.964; H -2.972 0.476 -1.156; C 1.828 -1.199 1.314; C 2.531 -0.386 0.384; C 2.236 -0.828 -0.918; C 1.332 -1.931 -0.829; C 1.101 -2.170 0.560; H 1.861 -1.113 2.401; H 3.124 0.493 0.632; H 2.547 -0.338 -1.839; H 0.956 -2.525 -1.662; H 0.509 -2.986 0.969; N 0.568 2.045 0.426; H 0.915 2.362 1.324; H 1.066 2.556 -0.296; N -0.116 0.825 -1.998; H -0.372 1.803 -2.091; H -0.496 0.329 -2.795"}}], "notes_on_the_results": {"doubts": ["HfCp2(NH2)2⁻ holds its electron so weakly that more diffuse functions might bind it markedly more."]}, "run_times": ["ωB97X-D3(BJ) relaxations of a neutral species, with its vibrations, and its single points in four functionals and with spin–orbit coupling, and its ions at that structure, its Hartree–Fock orbitals and its dipole in small fields, in PySCF, 2 runs (24 to 27 atoms): 2,357 to 2,929 s each on 16 vCPUs (AMD EPYC).", "search over the ions' shapes, conformers and spins, with the learned potential OrbMol-v2, 5 runs (3 to 27 atoms): 16 to 529 s each on 4 vCPUs (AMD EPYC).", "ωB97X-D3(BJ) relaxations of a cation, with its vibrations, and its single points in four functionals and with spin–orbit coupling, in PySCF, 2 runs (24 to 27 atoms): 2,485 to 3,982 s each on 16 vCPUs (AMD EPYC, Intel Xeon).", "ωB97X-D3(BJ) relaxations of an anion, with its vibrations, and its single points in four functionals and with spin–orbit coupling, in PySCF (27 atoms): 3,588 s on 16 vCPUs (AMD EPYC).", "ωB97X-D3(BJ) relaxations of a neutral species, with its vibrations, and its single points in four functionals and with spin–orbit coupling, and its ions at that structure, its Hartree–Fock orbitals and its dipole in small fields, in PySCF (17 atoms): 1,718 s on 8 vCPUs (AMD EPYC).", "ωB97X-D3(BJ) relaxations of a cation, with its vibrations, and its single points in four functionals and with spin–orbit coupling, in PySCF (17 atoms): 1,290 s on 8 vCPUs (AMD EPYC).", "ωB97X-D3(BJ) relaxations of an anion, in PySCF (17 atoms): 2,155 s on 8 vCPUs (AMD EPYC).", "ωB97X-D3(BJ) relaxations of a neutral species, with its vibrations, and its single points in four functionals and with spin–orbit coupling, and its ions at that structure, its Hartree–Fock orbitals and its dipole in small fields, in PySCF, 2 runs (3 to 10 atoms): 36 to 519 s each on 4 vCPUs (AMD EPYC).", "ωB97X-D3(BJ) relaxations of a cation, with its vibrations, and its single points in four functionals and with spin–orbit coupling, in PySCF, 2 runs (3 to 10 atoms): 22 to 537 s each on 4 vCPUs (AMD EPYC).", "ωB97X-D3(BJ) relaxations of an anion, with its vibrations, and its single points in four functionals and with spin–orbit coupling, in PySCF, 2 runs (3 to 10 atoms): 26 to 441 s each on 4 vCPUs (AMD EPYC).", "ωB97X-D3(BJ) relaxations of an anion, in PySCF (24 atoms): 3,087 s on 16 vCPUs (AMD EPYC)."]}